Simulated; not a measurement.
{"material": "Mo3Ga", "space_group": "Pm-3n (223)", "method": "Plane-wave PAW DFT in our DFT code, on a perfect, fully ordered crystal, which may really be disordered, or stable only at another pressure or temperature. The main method, r²SCAN, relaxed it at 0 K within its space group, and searched its primitive cell for a lower electronic or magnetic state. Its Fermi surface is in r²SCAN, PBEsol, LAK (the meta-GGA of Lebeda, Aschebrock and Kümmel), HSE06 and r²SCAN with spin–orbit coupling, all from that structure and any moments, with no further search. Spin–orbit coupling is left out unless it's named. The interpolated bands were cut into sheets at a row of energies, for a thermal mean at 295 K, and Chambers's formula was summed over the electrons' semiclassical orbits on them, without magnetic breakdown. Except in any section on phonons, the scattering isn't calculated. Every state is assumed to have either the same mean free path λ or the same relaxation time, whose size then cancels from the weak-field Hall coefficient.", "definitions": "The Hall tensor R is that of E = (R B) × J, and is negative for electrons. Its mean is a third of its trace. The Hall density is 1/|eR|, from that mean, and counts the carriers only for a single round pocket. ρλ is the resistivity times an equal path, and its mean is that of the mean conductivity. The Hall mobility is the size of the mean R over the mean resistivity, so in an anisotropic metal it mixes directions. It's left out where the anisotropy is extreme, or puts it above the mobility for every choice of axes. The ballistic conductance is per area of the named plane. x lies along a, y in the plane of a and b, and z at right angles to both.", "tests": "Our tests, as shares of a Hall tensor's largest component (or of 0.5e-10 m³/C, if that is more), for assumed scattering: in the main method, finer meshes and sheets moved about 4,000 metals' tensors at 0 K by a median 0.3%, about one in 100 by over 10%, and the worst by 56%. Our own sum over the triangles stands in for the orbits where the usual sheets failed, where ρλ differs over tenfold between directions, or where the tensors at 0 and 295 K lie very far apart. In PBEsol, VASP with BoltzTraP2 repeated 131 cells of up to 8 atoms within a median 2.5% for equal paths and 5% for equal times, though a tenth were over about 20% off, and the worst 73%. The finer settings moved the mean transverse magnetoresistance at 100 T nm by a median 0.3% of itself and up to 20%, where it's over 0.001%. HSE06's k-mesh is twice as coarse as the others', and neither it nor the phonons' meshes were tested.", "lab_check": "Our Hall coefficients missed their lab check, which was fixed beforehand for equal paths. In 15 nonmagnetic compounds at room temperature, two of them silicides and none an aluminide, the main method's differed from the measured ones by a median 59%, with one sign wrong, and 5 of 14 elements' signs were wrong too. For equal times the compounds' differed by 57%, with no sign wrong. With the phonons' own scattering they differed by 39%, with no sign wrong, in the 14 that gave a value. Most of the measurements are of films or were read off figures, and three doubtful ones were left out. Other studies of three of our worst misses, which we looked for only afterwards, differ from those used by up to tenfold and lie nearer to ours, so these figures may overstate our errors up to twofold.", "series": ["Crystals in Pm-3n with 6 Mo and 2 X in the primitive cell: Hall coefficients"], "doubts": ["Some of these results are doubtful; see the notes after them."], "with_the_phonons'_scattering": {"method": "The linearised Boltzmann equation was solved at 295 K, at each functional's own 0 K lattice and without spin–orbit coupling, with harmonic phonons and their couplings from density-functional perturbation theory. It leaves out thermal expansion, anharmonicity, defects and all other scattering. The mean free path is ρλ over the resistivity, averaged over three axes.", "by_method": {"r²SCAN": {"Hall_coefficient_1e-10_m3_C": -0.537, "resistivity_uohm_cm": 25.4, "mean_free_path_nm": 5.21, "Hall_mobility_cm2_V_s": 2.1, "cell_lengths_A": [4.939, 4.939, 4.939]}}, "the_resistivity's_lab_check": "This method missed its lab check. At room temperature the main method differed from the measured phonon-limited resistivities of 10 compounds by a factor of 1.6 on average (7 too low). Studies of one compound can differ by 70%. It differed from 16 less certain values, most of which include defects' resistance, by a factor of 1.9 on average (15 too low)."}, "Hall_coefficient_at_295_K_for_assumed_scattering_1e-10_m3_C": {"r²SCAN": {"equal_mean_free_paths": -2.08, "equal_relaxation_times": -0.719}, "PBEsol": {"equal_mean_free_paths": -2.12, "equal_relaxation_times": -0.352}, "LAK": {"equal_mean_free_paths": -2.24, "equal_relaxation_times": -1.27}, "HSE06": {"equal_mean_free_paths": -2.23, "equal_relaxation_times": -1.11}, "r²SCAN with spin–orbit coupling": {"equal_mean_free_paths": -2.21, "equal_relaxation_times": -0.877}}, "its_mean_for_equal_paths": {"sign": "All 5 methods with a value have it negative, though they share that assumption.", "range_across_methods_1e-10_m3_C": 0.16, "as_percent_of_their_mean_size": 7.4}, "from_that_mean": {"r²SCAN": {"sign": "as of electrons", "Hall_density_1e22_per_cm3": 3.01, "Hall_density_per_atom": 0.453, "Hall_mobility_for_each_nm_of_path_cm2_V_s": 1.56}, "PBEsol": {"sign": "as of electrons", "Hall_density_1e22_per_cm3": 2.94, "Hall_density_per_atom": 0.442, "Hall_mobility_for_each_nm_of_path_cm2_V_s": 1.58}, "LAK": {"sign": "as of electrons", "Hall_density_1e22_per_cm3": 2.78, "Hall_density_per_atom": 0.419, "Hall_mobility_for_each_nm_of_path_cm2_V_s": 1.72}, "HSE06": {"sign": "as of electrons", "Hall_density_1e22_per_cm3": 2.8, "Hall_density_per_atom": 0.422, "Hall_mobility_for_each_nm_of_path_cm2_V_s": 1.71}, "r²SCAN with spin–orbit coupling": {"sign": "as of electrons", "Hall_density_1e22_per_cm3": 2.82, "Hall_density_per_atom": 0.425, "Hall_mobility_for_each_nm_of_path_cm2_V_s": 1.66}}, "by_band_in_r²SCAN_for_equal_paths": {"about": "The bands near the Fermi level, upwards in energy, but for those with next to no part. Two that a screw axis sticks together on a face of the zone count as one.", "bands": [{"percent_of_the_conductivity": 36.9, "part_of_the_mean_Hall_coefficient_1e-10_m3_C": 0.284}, {"percent_of_the_conductivity": 34.3, "part_of_the_mean_Hall_coefficient_1e-10_m3_C": -0.241}, {"percent_of_the_conductivity": 19.8, "part_of_the_mean_Hall_coefficient_1e-10_m3_C": -1.33}, {"percent_of_the_conductivity": 9.0, "part_of_the_mean_Hall_coefficient_1e-10_m3_C": -0.788}]}, "magnetoresistance": {"about": "The rise of the resistivity in a field, in % and to no finer than 0.001, for equal paths. It depends only on the field times the path. A mean is over fields and currents along x, y and z. These values have no lab check.", "transverse_mean": {"r²SCAN": {"100 T nm": 1.5, "1000 T nm": 33.0}, "PBEsol": {"100 T nm": 1.6, "1000 T nm": 35.0}, "LAK": {"100 T nm": 1.4, "1000 T nm": 31.0}, "HSE06": {"100 T nm": 1.5, "1000 T nm": 31.0}, "r²SCAN with spin–orbit coupling": {"100 T nm": 1.4, "1000 T nm": 32.0}}, "longitudinal_mean": {"r²SCAN": {"100 T nm": 0.24, "1000 T nm": 2.9}, "PBEsol": {"100 T nm": 0.3, "1000 T nm": 3.3}, "LAK": {"100 T nm": 0.22, "1000 T nm": 2.6}, "HSE06": {"100 T nm": 0.22, "1000 T nm": 2.7}, "r²SCAN with spin–orbit coupling": {"100 T nm": 0.18, "1000 T nm": 2.6}}}, "Fermi_surface": {"r²SCAN": {"rho_lambda_1e-16_ohm_m2": 13.3, "mean_speed_1e5_m_s": 5.11, "ballistic_conductance_1e15_S_m2": {"(001)": 0.608, "(110)": 0.541, "(111)": 0.544}}, "PBEsol": {"rho_lambda_1e-16_ohm_m2": 13.5, "mean_speed_1e5_m_s": 4.85, "ballistic_conductance_1e15_S_m2": {"(001)": 0.598, "(110)": 0.533, "(111)": 0.538}}, "LAK": {"rho_lambda_1e-16_ohm_m2": 13.0, "mean_speed_1e5_m_s": 5.27, "ballistic_conductance_1e15_S_m2": {"(001)": 0.62, "(110)": 0.551, "(111)": 0.554}}, "HSE06": {"rho_lambda_1e-16_ohm_m2": 13.1, "mean_speed_1e5_m_s": 5.98, "ballistic_conductance_1e15_S_m2": {"(001)": 0.619, "(110)": 0.548, "(111)": 0.553}}, "r²SCAN with spin–orbit coupling": {"rho_lambda_1e-16_ohm_m2": 13.3, "mean_speed_1e5_m_s": 5.07, "ballistic_conductance_1e15_S_m2": {"(001)": 0.604, "(110)": 0.538, "(111)": 0.541}}}, "at_0_K": {"Hall_coefficient_1e-10_m3_C": {"r²SCAN": {"equal_mean_free_paths": -1.94, "equal_relaxation_times": -0.687}}, "largest_change_of_a_component_with_finer_meshes_and_sheets_in_r²SCAN": {"equal_mean_free_paths": {"1e-10_m3_C": 0.003, "percent_of_the_largest_component": 0.1}, "equal_relaxation_times": {"1e-10_m3_C": 0.005, "percent_of_the_largest_component": 0.7}}}, "copper_calculated_likewise": {"Hall_coefficient_at_295_K_1e-10_m3_C": {"with_the_phonons'_scattering": {"r²SCAN": -0.399, "PBEsol": -0.389, "RPBE": -0.477}, "equal_mean_free_paths": {"r²SCAN": -0.357, "PBEsol": -0.358, "LAK": -0.35, "HSE06": -0.375}, "equal_relaxation_times": {"r²SCAN": -0.452, "PBEsol": -0.453, "LAK": -0.444, "HSE06": -0.472}}, "transverse_magnetoresistance_at_100_T_nm_percent": {"r²SCAN": 0.027, "PBEsol": 0.027, "LAK": 0.027, "HSE06": 0.028}}, "structure_in_r²SCAN": {"conventional_cell": {"lengths_A": [4.9387, 4.9387, 4.9387], "angles_deg": [90.0, 90.0, 90.0]}, "primitive_vectors_A": [[4.9387, 0.0, 0.0], [0.0, 4.9387, 0.0], [0.0, 0.0, 4.9387]], "fractional_sites": [["Mo", 0.25, 0.0, 0.5], ["Mo", 0.75, 0.0, 0.5], ["Mo", 0.5, 0.25, 0.0], ["Mo", 0.5, 0.75, 0.0], ["Mo", 0.0, 0.5, 0.25], ["Mo", 0.0, 0.5, 0.75], ["Ga", 0.0, 0.0, 0.0], ["Ga", 0.5, 0.5, 0.5]]}, "notes_on_the_results": {"doubts": ["In HSE06 the program warned of a possible lower state, with a gap or unpaired spins, though true metals can get that warning too. None was searched for."]}, "run_times": ["r²SCAN relaxation of the crystal, with a search for lower electronic states, in our DFT code (8 atoms): 51 s on 32 vCPUs (AMD EPYC 9755).", "r²SCAN Fermi sheets at 295 K, with their orbits in a magnetic field, in our DFT code (8 atoms): 215 s on 16 vCPUs (Intel Xeon).", "r²SCAN Fermi sheets at 0 K, with their orbits in a magnetic field, in our DFT code, 2 runs (8 atoms): 25 to 65 s each on 16 vCPUs (Intel Xeon).", "PBEsol Fermi sheets at 295 K, with their orbits in a magnetic field, in our DFT code (8 atoms): 165 s on 16 vCPUs (AMD EPYC).", "LAK Fermi sheets at 295 K, with their orbits in a magnetic field, in our DFT code (8 atoms): 158 s on 16 vCPUs (Intel Xeon).", "HSE06 Fermi sheets at 295 K, with their orbits in a magnetic field, in our DFT code (8 atoms): 90 s on 16 vCPUs (AMD EPYC).", "r²SCAN with spin–orbit coupling Fermi sheets at 295 K, with their orbits in a magnetic field, in our DFT code (8 atoms): 74 s on 16 vCPUs (AMD EPYC).", "r²SCAN phonons and their Hall coefficient, in our DFT code (8 atoms): 1,375 s on 32 vCPUs (AMD EPYC 9755)."]}